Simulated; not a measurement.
{"formula": "Sr2CaSnTe4", "space_group": "P2/m", "property": "relaxed structure and formation energy", "method": {"name": "r²SCAN+rVV10", "program": "our DFT code"}, "notes": ["A learned potential took the relaxation's first steps, and DFT finished it. No distortion of lower symmetry was looked for, except any that an order of spins or orbitals brings, so the crystal may be unstable against one.", "The values with spin–orbit coupling rest on a further run, with no atom moved. All the others leave it out. In our tests on six compounds, our DFT code and VASP differed by 0.01 eV per atom on average in the coupling's effect on the formation energy.", "The hull is built from a list of measured and predicted phases of these elements, in the same method. Most of those were relaxed by a learned potential and then loosely by DFT, which in a few left the potential's cell as it was.", "A label such as Sr1 counts that element's sites, in the structure's order.", "The formation energy is relative to fcc Sr (ferromagnetic in r²SCAN+rVV10, unlike the real metal; the moments lower that metal by about 8 meV per Sr atom), fcc Ca, grey Sn and trigonal Te.", "Our list of phases has no other structure of this formula, so none was compared.", "The gap in r²SCAN+rVV10 is typically 20 to 30% too narrow, by our tests."], "structure": {"cell": {"a": 7.985, "b": 4.603, "c": 8.001, "beta": 109.37}, "sites": [["Sr", "1a", 0, 0, 0], ["Sr", "1f", 0, 0.5, 0.5], ["Ca", "1e", 0.5, 0.5, 0], ["Sn", "1g", 0.5, 0, 0.5], ["Te", "2m", 0.2627, 0, 0.7546], ["Te", "2n", 0.2622, 0.5, 0.2529]], "relaxed_in": "r²SCAN+rVV10", "before_relaxation": {"source": "a calculated one from the Alexandria database", "space_group": "P2/m", "cell": {"a": 8.055, "b": 4.64, "c": 8.073, "beta": 109.39}, "sites": [["Sr", "1a", 0, 0, 0], ["Sr", "1f", 0, 0.5, 0.5], ["Ca", "1e", 0.5, 0.5, 0], ["Sn", "1g", 0.5, 0, 0.5], ["Te", "2m", 0.2625, 0, 0.7549], ["Te", "2n", 0.2617, 0.5, 0.2522]]}}, "values": {"formation_energy_eV_per_atom": -1.538, "energy_above_hull_meV_per_atom": 35, "cohesive_energy_eV_per_atom": 3.99, "band_gap_eV": 1.93, "gap_is_direct": false, "least_direct_gap_eV": 2.08, "density_g_per_cm3": 5.05, "volume_Å3_per_atom": 34.68, "magnetic_order": "none", "formation_energy_with_spin_orbit_eV_per_atom": -1.527, "band_gap_with_spin_orbit_eV": 1.86, "least_direct_gap_with_spin_orbit_eV": 1.97, "dimensions_of_bonding": 3, "is_polar": false, "nearest_neighbours_Å": {"Ca–Te": 3.2, "Sn–Te": 3.21, "Sr–Te": 3.31}, "neighbours": {"Sr1": "6 Te at 3.31 Å [SrTe₆ octahedron]", "Sr2": "6 Te at 3.32 Å [SrTe₆ octahedron]", "Ca": "6 Te (2 at 3.20 and 4 at 3.21 Å) [CaTe₆ octahedron]", "Sn": "6 Te at 3.21 Å [SnTe₆ octahedron]", "Te1": "2 Ca at 3.21 Å, 1 Sn at 3.21 Å and 3 Sr (1 at 3.31 and 2 at 3.32 Å)", "Te2": "1 Ca at 3.20 Å, 2 Sn at 3.21 Å and 3 Sr (2 at 3.31 and 1 at 3.32 Å)"}, "lowest_mixture_of_other_formulas": [{"formula": "SrTe", "space_group": "Fm-3m", "share_of_atoms": 0.5, "formation_energy_eV_per_atom": -2.04, "structure_is_from": "the Materials Project"}, {"formula": "CaTe", "space_group": "Fm-3m", "share_of_atoms": 0.25, "formation_energy_eV_per_atom": -1.927, "structure_is_from": "the Materials Project"}, {"formula": "SnTe", "space_group": "Fm-3m", "share_of_atoms": 0.25, "formation_energy_eV_per_atom": -0.283, "structure_is_from": "the Materials Project"}], "energy_above_that_mixture_meV_per_atom": 35}, "notes_on_the_results": {"notes": ["Through its 6 Te, Sr1 shares edges with 6 Sr, 4 Ca and 2 Sn, and corners with 6 Sn. Through its 6 Te, Sr2 shares edges with 6 Sr, 2 Ca and 4 Sn, and corners with 6 Ca. Through its 6 Te, Ca shares edges with 6 Sr, 2 Ca and 4 Sn, and corners with 6 Sr. Through its 6 Te, Sn shares edges with 6 Sr, 4 Ca and 2 Sn, and corners with 6 Sr.", "No moments survive from a start with parallel spins.", "The band gap is indirect, from the zone-boundary point k = (0, 0, 0.5) to Γ. The least direct gap lies at the zone-boundary point k = (0, 0, 0.5). Here k is in the reciprocal axes of the conventional cell."], "on_the_method": {"known_error": "On compounds with a large volume per atom in our tests, it missed measured formation enthalpies by 0.06 eV per atom and volumes by 1.7% on average. Its competing phases and elements may have used any of our builds. Put on one zero, their energies agreed within 0.13 meV per atom in nine of ten, but about one magnetic run in fifty ended in another state."}}, "run_times": {"relaxation_and_ground_state": ["The learned potential PET-MAD, first guess at the structure, which DFT may not use (8 atoms): 12 s on 4 vCPUs (AMD EPYC).", "Our DFT code, r²SCAN+rVV10 single point, 3 runs (8 atoms): from 6 s (32 k-points) to 15 s (32 k-points, spin-polarised) on 4 vCPUs (AMD EPYC), summing to 35 s.", "Our DFT code, r²SCAN+rVV10 relaxation (8 atoms, 32 k-points, 4 steps): 12 s on 4 vCPUs (AMD EPYC).", "Our DFT code, r²SCAN+rVV10 single point with band energies (8 atoms, 32 k-points, bands at 96 k-points): 10 s on 16 vCPUs (AMD EPYC).", "Our DFT code, r²SCAN+rVV10 single point with band energies (8 atoms, 32 k-points, bands at 33 k-points): 11 s on 4 vCPUs (AMD EPYC).", "Our DFT code, r²SCAN+rVV10+SOC single point with band energies (8 atoms, 32 k-points, bands at 10 k-points): 9 s on 16 vCPUs (AMD EPYC).", "Together these used 9.7 vCPU-minutes."]}}